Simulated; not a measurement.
{"formula": "Sr2CaBi2Cu2O8", "space_group": "I4/mmm", "property": "band gap", "method": {"name": "HSE06, without phonons or spin–orbit coupling", "program": "dft", "known_error": "In our tests HSE06 left no gap in two magnets that are measured to have one of about 1 eV or more."}, "notes": ["The calculation keeps the crystal's symmetry, so it could miss a gap that needs orbitals or charges to order, or atoms to pair.", "The remaining notes are on the crystal's structure and ground state.", "A real form can lie above another if it is made at high pressure or temperature. DFT can also misrank two forms, as r²SCAN puts rutile above anatase, and hcp Co above bcc.", "r²SCAN binds monovalent Cu in oxides too weakly against divalent Cu and the metal, by about 0.1 eV for each Cu atom in our test against measurement. So it makes Cu₂O unstable against CuO and Cu, though the real one is stable.", "Without a U, r²SCAN+rVV10 can turn an insulating oxide or halide with moments into a metal.", "r²SCAN+rVV10 can give a metal moments that are too large, or that the real one lacks, and can choose the wrong order."], "values": {"band_gap_eV": 0.0, "sizes_of_the_largest_moments_within_atomic_spheres_μB": {"Cu": 0.58}}, "structure": {"cell": {"a": 3.702, "c": 31.002}, "sites": [["Sr", "4e", 0, 0, 0.1094], ["Ca", "2a", 0, 0, 0], ["Bi", "4e", 0, 0, 0.3004], ["Cu", "4e", 0, 0, 0.4505], ["O", "4e", 0, 0, 0.1973], ["O", "4e", 0, 0, 0.366], ["O", "8g", 0, 0.5, 0.051]], "relaxed_in": "r²SCAN+rVV10", "starting_structure": "a calculated one from the Alexandria database"}, "ground_state": {"method": "r²SCAN+rVV10", "program": "dft", "energy_above_hull_meV_per_atom": 83, "band_gap_eV": 0.0, "band_gap_with_spin_orbit_eV": 0.0, "magnetic_order": "antiferromagnetic"}, "notes_on_the_results": {"notes": ["The remaining notes are on the crystal's structure and ground state.", "Another structure of this formula, one from the Materials Project in space group Ccc2, lies 65 meV per atom below the crystal."]}, "run_times": {"this_property": ["HSE06 single point with band energies, 2 runs (30 atoms, 45 k-points, bands at 6 k-points, spin-polarised): 2.0 to 2.5 min each on 32 vCPUs (Intel Xeon).", "PBEsol+U single point, 2 runs (30 atoms, 9 k-points, spin-polarised): 20 to 22 s each on 4 vCPUs (Intel Xeon).", "PBEsol+U search for the lowest filling of the orbitals (30 atoms, 9 k-points, spin-polarised, light settings): 3.4 min on 4 vCPUs (Intel Xeon).", "Together these used 2.7 vCPU-hours."]}}